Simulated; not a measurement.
{"formula": "HfTiS6", "space_group": "Pm", "property": "band gap", "method": {"name": "HSE06, without phonons or spin–orbit coupling, but for the values that name the coupling", "program": "dft", "known_error": "In our tests on 150 semiconductors to which it gave 1 to 4 eV, HSE06 missed the measured gap by 0.3 eV on average, and was up to about 1 eV too narrow in ionic ones."}, "notes": ["The change that spin–orbit coupling makes to the gap is from HSE06 made self-consistent with it.", "Coordinates of k are in the reciprocal axes of the conventional cell."], "values": {"band_gap_eV": 1.47, "gap_type": "indirect, but nearly direct", "valence_top_at": "Γ", "conduction_bottom_at": "zone-boundary point k = (0, 0, 0.5)", "least_direct_gap_eV": 1.5, "least_direct_gap_at": "zone-boundary point k = (0, 0, 0.5)", "band_gap_with_spin_orbit_eV": 1.46, "least_direct_gap_with_spin_orbit_eV": 1.49}, "structure": {"cell": {"a": 5.057, "b": 3.504, "c": 8.9, "beta": 97.42}, "sites": [["Hf", "1a", 0, 0, 0], ["Ti", "1b", 0.4307, 0.5, 0.693], ["S", "1a", 0.1906, 0, 0.5274], ["S", "1a", 0.4762, 0, 0.8937], ["S", "1a", 0.5918, 0, 0.525], ["S", "1b", 0.2493, 0.5, 0.1775], ["S", "1b", 0.8384, 0.5, 0.1812], ["S", "1b", 0.952, 0.5, 0.7899]], "relaxed_in": "r²SCAN+rVV10", "starting_structure": "a calculated one from the Open Quantum Materials Database"}, "ground_state": {"method": "r²SCAN+rVV10", "program": "dft", "energy_above_hull_meV_per_atom": 11, "band_gap_eV": 0.85, "band_gap_with_spin_orbit_eV": 0.84, "magnetic_order": "none"}, "run_times": {"this_property": ["HSE06 single point with band energies, 2 runs (8 atoms): 14 s (30 k-points, bands at 1 k-point) and 36 s (120 k-points, bands at 3 k-points) on 16 vCPUs (AMD EPYC).", "HSE06+SOC single point with band energies (8 atoms, 30 k-points, bands at 1 k-point): 1.8 min on 16 vCPUs (AMD EPYC).", "Together these used 43 vCPU-minutes."]}}